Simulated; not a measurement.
{"formula": "Ti6InSi", "space_group": "P-6m2", "property": "electric field gradients and quadrupole couplings", "method": {"name": "r²SCAN", "program": "dft", "known_error": "In our tests on 74 crystals, none a known magnet or with a U, 83 quadrupole couplings lay typically 10% from the measured ones, but small ones can be far off, and in four salts with nearly degenerate d orbitals Fe's Mössbauer splittings were mostly 1.6 to 3 times too large."}, "notes": ["The gradients are for atoms at rest. Vzz is the tensor's principal value of largest size. A coupling is the size of eQVzz/h, for the isotope's tabulated quadrupole moment Q (Stone, IAEA, INDC(NDS)-0833, 2021). A site's number counts its element's sites in the structure's order.", "Spin–orbit coupling is left out, which can move the gradients at and beside In. In our tests it moved some heavy elements' by next to nothing, and Bi's in Bi₂Se₃ by over half.", "The gradients are those of the magnetic state, whose order, uneven filling of the orbitals or slight distortion can give a site a gradient or an asymmetry that the structure's symmetry forbids. Where it makes a site's atoms differ, the largest is given. An NQR line leaves out the hyperfine field of that order, which would split it."], "caution": "Some of these results are doubtful; see the notes after them.", "structure": {"cell": {"a": 5.76, "c": 4.653}, "sites": [["Ti", "3j", 0.4945, 0.5055, 0], ["Ti", "3k", 0.8325, 0.1675, 0.5], ["In", "1a", 0, 0, 0], ["Si", "1d", "1/3", "2/3", 0.5]], "relaxed_in": "r²SCAN", "starting_structure": "a guess, made by putting other elements into a known structure and scaling its cell"}, "values": {"sites": {"Ti1": {"Vzz_1e21_V_per_m2": -3.12, "asymmetry": 0.16, "isotope": "49Ti", "quadrupole_coupling_size_MHz": 18.6, "highest_NQR_line_MHz": 3.98}, "Ti2": {"Vzz_1e21_V_per_m2": -3.22, "asymmetry": 0.33, "isotope": "49Ti", "quadrupole_coupling_size_MHz": 19.2, "highest_NQR_line_MHz": 4.08}, "In": {"Vzz_1e21_V_per_m2": -1.06, "asymmetry": 0.03, "Vzz_axis": "along c", "isotope": "115In", "quadrupole_coupling_size_MHz": 19.9, "highest_NQR_line_MHz": 3.31}, "Si": {"Vzz_1e21_V_per_m2": -0.74, "asymmetry": 0.02}}}, "ground_state": {"method": "r²SCAN", "program": "dft", "energy_above_hull_meV_per_atom": 69, "magnetic_order": "antiferromagnetic", "kind_of_order_is_decided_in_this_method": false}, "notes_on_the_results": {"notes": ["By Löwdin's projections, In's p orbital along the axis of Vzz holds 1.01 electrons, and the two across it 0.97 each on average. These counts move charge from anions to cations, so they compare only between sites with like neighbours, and to about 0.03 electron. In our tests an imbalance of under 0.2 electron followed the gradient poorly.", "At Ti1, Ti2 and Si, a coarser mesh of k-points may change the gradient by up to a quarter, or by 0.04 × 10²¹ V/m² where it is small.", "The remaining notes are on the crystal's structure and ground state.", "The magnetic order is undecided, since the lowest states are too close to rank with confidence. Only some starts reach its moments, and DFT often gives such a metal moments that the real one lacks, so this one's may not be real."]}, "run_times": {"this_property": ["r²SCAN single point with electric field gradients, 2 runs (16 atoms, spin-polarised): 2.5 min (336 k-points) and 5.2 min (720 k-points) on 16 vCPUs (AMD EPYC).", "r²SCAN single point (16 atoms, 550 k-points, spin-polarised): 4.9 min on 16 vCPUs (AMD EPYC).", "Together these used 3.4 vCPU-hours."]}}